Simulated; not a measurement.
{"formula": "MgHf4InN2", "space_group": "P-6m2", "property": "relaxed structure and formation energy", "method": {"name": "r²SCAN", "program": "dft", "known_error": "On compounds other than oxides and halides in our tests, it missed measured formation enthalpies by 0.06 eV per atom and volumes by 1.6% on average. Its competing phases and elements may have used any of our builds. Put on one zero, their energies agreed within 0.13 meV per atom in nine of ten, but about one magnetic run in fifty ended in another state."}, "notes": ["A learned potential took the relaxation's first steps, and DFT finished it. No distortion of lower symmetry was looked for, except any that an order of spins or orbitals brings, so the crystal may be unstable against one.", "The values with spin–orbit coupling rest on a further run, with no atom moved. All the others leave it out.", "The hull is built from a list of measured and predicted phases of these elements, in the same method. Most of those were relaxed by a learned potential and then loosely by DFT, which in a few left the potential's cell as it was.", "In our tests the cohesive energies of 22 transition metals missed by 0.4 eV per atom on average, and a compound carries its elements' errors in proportion.", "The states at the Fermi level are averaged over about 0.1 eV.", "A label such as Hf1 counts that element's sites, in the structure's order.", "Our list of phases has no other structure of this formula, so none was compared."], "values": {"formation_energy_eV_per_atom": -1.037, "energy_above_hull_meV_per_atom": 53, "cohesive_energy_eV_per_atom": 5.93, "band_gap_eV": 0.0, "states_at_fermi_level_per_eV_per_atom": 0.43, "unenhanced_sommerfeld_coefficient_mJ_per_K2_per_mol_of_atoms": 1.02, "density_g_per_cm3": 10.77, "volume_Å3_per_atom": 16.98, "magnetic_order": "none", "formation_energy_with_spin_orbit_eV_per_atom": -1.039, "band_gap_with_spin_orbit_eV": 0.0, "states_at_fermi_level_with_spin_orbit_per_eV_per_atom": 0.41, "dimensions_of_bonding": 3, "is_polar": false, "nearest_neighbours_Å": {"Hf–N": 2.24, "Hf–In": 3.08, "Mg–Hf": 3.18}, "neighbours": {"Mg": "6 Hf at 3.18 Å and 6 Mg at 3.23 Å [anticuboctahedron]", "Hf1": "3 N at 2.24 Å, 3 In at 3.08 Å and 9 Hf (3 at 3.10 and 6 at 3.23 Å)", "Hf2": "3 N at 2.24 Å, 9 Hf (3 at 3.10 and 6 at 3.23 Å) and 3 Mg at 3.18 Å", "In": "6 Hf at 3.08 Å and 6 In at 3.23 Å [anticuboctahedron]", "N": "6 Hf at 2.24 Å [NHf₆ octahedron]"}, "lowest_mixture_of_other_formulas": [{"formula": "Hf3N2", "space_group": "R-3m", "share_of_atoms": 0.417, "formation_energy_eV_per_atom": -1.608, "structure_is_from": "the Materials Project"}, {"formula": "Hf3InN", "space_group": "Cmcm", "share_of_atoms": 0.417, "formation_energy_eV_per_atom": -0.962, "structure_is_by_analogy": true}, {"formula": "Mg3In", "space_group": "Pm-3m", "share_of_atoms": 0.167, "formation_energy_eV_per_atom": -0.111, "structure_is_from": "the Materials Project"}], "energy_above_that_mixture_meV_per_atom": 53}, "structure": {"cell": {"a": 3.234, "c": 14.999}, "sites": [["Mg", "1a", 0, 0, 0], ["Hf", "2g", 0, 0, 0.3366], ["Hf", "2h", "1/3", "2/3", 0.1713], ["In", "1d", "1/3", "2/3", 0.5], ["N", "2i", "2/3", "1/3", 0.2538]], "relaxed_in": "r²SCAN", "before_relaxation": {"source": "a calculated one from the Open Quantum Materials Database", "space_group": "P-6m2", "cell": {"a": 3.239, "c": 14.979}, "sites": [["Mg", "1a", 0, 0, 0], ["Hf", "2g", 0, 0, 0.3357], ["Hf", "2h", "1/3", "2/3", 0.1706], ["In", "1d", "1/3", "2/3", 0.5], ["N", "2i", "2/3", "1/3", 0.2529]]}}, "notes_on_the_results": {"notes": ["Through its 3 N, each Hf shares edges with 3 Hf, and corners with 9 Hf (Hf–N–Hf 92 to 180°). That count leaves out Mg and In.", "The formation energy is relative to hcp Mg, hcp Hf, tetragonal In and N₂ molecules.", "No lower state came from starting with parallel spins."]}, "run_times": {"relaxation_and_ground_state": ["The learned potential PET-MAD, first guess at the structure, which DFT may not use (8 atoms): 12 s on 4 vCPUs (AMD EPYC).", "r²SCAN single point, 5 runs (8 atoms): from 11 s (363 k-points, light settings) to 26 s (900 k-points) on 4 vCPUs (AMD EPYC), summing to 1.8 min.", "r²SCAN relaxation (8 atoms, 432 k-points, 6 steps): 28 s on 4 vCPUs (AMD EPYC).", "r²SCAN single point with band energies (8 atoms, 432 k-points, bands at 150 k-points): 32 s on 4 vCPUs (AMD EPYC).", "r²SCAN single point with density of states (8 atoms, 162 k-points, 1,296-point k-mesh for the density of states): 27 s on 4 vCPUs (AMD EPYC).", "r²SCAN+SOC single point with density of states (8 atoms, 162 k-points, 1,296-point k-mesh for the density of states): 27 s on 16 vCPUs (AMD EPYC).", "Together these used 21 vCPU-minutes."]}}